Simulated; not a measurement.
{"formula": "Cs4La6OsBr13", "space_group": "P-1", "property": "Mössbauer parameters", "of": {"nucleus": "189Os"}, "method": {"name": "r²SCAN+rVV10", "program": "dft", "known_error": "In our tests its isomer shifts missed 5 measured ones by 0.18 mm/s on average, of a range of 5.3."}, "notes": ["The parameters are for atoms at rest. They are calculated with harder PAW data than usual. Velocities are for the γ ray of 36.2 keV. The coupling is eQVzz, for the ground level's tabulated quadrupole moment Q of +860 mb (Stone, IAEA, INDC(NDS)-0833, 2021).", "The hyperfine field rests on the calculated magnetic order, leaves out its orbital and dipolar parts, which can be as large, and isn't given as a value. It has hardly been tested at this nucleus, and may be several times off.", "The isomer shift is against a source of ¹⁸⁹Ir, from the density at the nucleus by a straight line that is fitted to the measured shifts of 5 sites. So few sites, none of them in an alloy, make the known error itself unsure, and three of them are complex ions, which we calculated in salts of our own choice. We haven't compared this nucleus's calculated couplings with measured ones.", "Spin–orbit coupling is left out, which can move the gradients at and beside Os. In our tests it moved some heavy elements' by next to nothing, and Bi's in Bi₂Se₃ by over half.", "The gradients are those of the magnetic state, whose order, uneven filling of the orbitals or slight distortion can give a site a gradient or an asymmetry that the structure's symmetry forbids.", "The remaining notes are on the crystal's structure and ground state.", "r²SCAN+rVV10 can choose the wrong magnetic order, or give one to a crystal that really has none."], "caution": "The crystal's structure or ground state is in some doubt; see the notes after the results.", "values": {"sites": {"Os": {"isomer_shift_mm_per_s": -3.25, "contact_hyperfine_field_T": null}}}, "structure": {"cell": {"a": 9.374, "b": 9.579, "c": 12.011, "alpha": 68.58, "beta": 67.83, "gamma": 87.9}, "sites": [["Cs", "2i", 0.2855, 0.7177, 0.4977], ["Cs", "2i", 0.338, 0.326, 0.2737], ["La", "2i", 0.0302, 0.0179, 0.7502], ["La", "2i", 0.0236, 0.3209, 0.907], ["La", "2i", 0.3129, 0.0145, 0.9206], ["Os", "1a", 0, 0, 0], ["Br", "1b", 0, 0, 0.5], ["Br", "2i", 0.0043, 0.3265, 0.1725], ["Br", "2i", 0.0456, 0.3591, 0.6312], ["Br", "2i", 0.3258, 0.6704, 0.0129], ["Br", "2i", 0.3205, 0.9993, 0.1806], ["Br", "2i", 0.3746, -0.0047, 0.6551], ["Br", "2i", 0.3834, 0.3713, 0.7644]], "relaxed_in": "r²SCAN+rVV10", "starting_structure": "a guess, made by putting other elements into another crystal's structure, and relaxing or resizing it with learned potentials"}, "ground_state": {"method": "r²SCAN+rVV10", "program": "dft", "energy_above_hull_meV_per_atom": 0, "magnetic_order": "ferromagnetic", "kind_of_order_is_decided_in_this_method": false}, "notes_on_the_results": {"notes": ["At Os the calculation gives a contact hyperfine field of −31.1 T, counted as positive along the crystal's net spin moment.", "By Löwdin's projections, Os's d orbitals hold 6.89 electrons, and dxy + dx²−y² − (dxz + dyz)/2 − dz² is −0.01, with z along the axis of Vzz. These counts move charge from anions to cations, so they compare only between sites with like neighbours, and to about 0.03 electron. A positive imbalance makes Vzz more positive, but uneven p orbitals, which aren't counted, often outweigh it.", "The remaining notes are on the crystal's structure and ground state.", "The magnetic order is undecided, since a rougher run with opposed spins, which are slight within the atomic spheres, ended near or below parallel spins and wasn't followed up.", "In r²SCAN+rVV10, a gap as narrow as this crystal's is often half the real one, or less."]}, "run_times": {"this_property": ["r²SCAN+rVV10 single point with electric field gradients, 2 runs (24 atoms, spin-polarised, 800 eV cutoff): 11 min (112 k-points) and 30 min (245 k-points) on 32 vCPUs (Intel Xeon).", "r²SCAN+rVV10 single point (24 atoms, 112 k-points, spin-polarised): 6.8 min on 16 vCPUs (Intel Xeon).", "Together these used 24 vCPU-hours."]}}